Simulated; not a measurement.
{"formula": "Pb2As3O6Cl", "space_group": "Pnma", "property": "refractive index and optical absorption", "method": {"name": "r²SCAN+rVV10 by independent particles, moved to HSE06's gap, without excitons, local fields, phonons or spin–orbit coupling", "program": "dft", "known_error": "In our tests on 54 crystals with direct gaps over 1.2 eV, it missed the refractive index measured below the gap by 3% on average, while Abbe numbers were about a quarter too high, and absorption near the edge was often only half the measured."}, "notes": ["Local fields would lower the index and the absorption most for light polarised perpendicular to its layers. In our tests on four layered semiconductors, that index less the one within the layers was 0.2 to 0.6 too high, so a large birefringence may be half the real one, and a small one many times too small or of the wrong sign. If p, d or f levels of Pb form a band edge, spin–orbit coupling mixes them, which can brighten a weak or forbidden transition, though not one that parity forbids, and can shrink the spread between polarisations.", "The onsets share the error of HSE06's gap. In our tests on ten halides of Tl or Pb, HSE06 without spin–orbit coupling missed the measured gap by 0.3 eV on average, either way.", "In our tests on five halides of Tl or Pb, HSE06's gap with the coupling was 0.4 to 1.0 eV narrower than the measured one.", "Coordinates of k are in the reciprocal axes of the conventional cell.", "The remaining notes are on the crystal's structure and ground state.", "The gap in r²SCAN+rVV10 is typically 20 to 30% too narrow, by our tests.", "With spin–orbit coupling a gap in r²SCAN+rVV10 is usually too narrow, so it needn't be nearer the real one than the gap without."], "caution": "Some of these results are doubtful; see the notes after them.", "values": {"refractive_index_at_long_wavelengths": 2.07, "electronic_permittivity": 4.3, "refractive_index_at_589_nm": 2.13, "refractive_index_at_589_nm_by_polarisation": {"along a": 2.12, "along b": 2.15, "along c": 2.13}, "birefringence_at_long_wavelengths": 0.028, "birefringence_at_589_nm": 0.028, "abbe_number": 26, "onset_of_direct_absorption_at_1_per_μm_eV": 4.64, "onset_above_band_gap_eV": 0.09, "onset_of_direct_absorption_at_10_per_μm_eV": 5.07, "direct_absorption_at_589_nm_per_μm": 0, "efficiency_of_an_ideal_solar_cell_0.5_μm_thick_by_direct_absorption_percent": 0.0}, "structure": {"cell": {"a": 19.363, "b": 5.364, "c": 8.104}, "sites": [["Pb", "4c", 0.0583, 0.25, 0.1083], ["Pb", "4c", 0.358, 0.25, 0.3295], ["As", "4c", 0.0425, 0.25, 0.6769], ["As", "4c", 0.1794, 0.25, 0.4573], ["As", "4c", 0.3317, 0.25, 0.7527], ["O", "4c", 0.138, 0.25, 0.6526], ["O", "4c", 0.3952, 0.25, 0.6], ["O", "8d", 0.0448, 0.0081, 0.8233], ["O", "8d", 0.127, 0.0018, 0.3724], ["Cl", "4c", 0.2147, 0.25, 0.0431]], "relaxed_in": "r²SCAN+rVV10", "starting_structure": "a measured one from the Crystallography Open Database"}, "ground_state": {"method": "r²SCAN+rVV10", "program": "dft", "energy_above_hull_meV_per_atom": 0, "magnetic_order": "none"}, "notes_on_the_results": {"notes": ["Every transition is moved up by 0.75 eV, which makes the least direct gap 4.60 eV, as in HSE06. The band gap in HSE06 is 4.56 eV, and without phonons nothing is absorbed between the two.", "The transition across r²SCAN+rVV10's least direct gap, at a point near k = (0, 0, 0.29), is weak: its Kane energy 2|p|²/m is 0.39 eV, as a mean over polarisations (1.2 along a, 0.00 along b and 0.00 along c). The first transition at that point whose mean Kane energy is 1 eV or more lies 0.85 eV higher.", "Some polarisation reaches 1 per μm at 4.60 eV, and at 4.95 eV all of them do, a spread of 0.35 eV. By axis, it is first reached at 4.60 eV along a, 4.95 eV along b and 4.69 eV along c.", "Up to 12 eV, the mean ε₂, smoothed by 0.1 eV, has a peak of 7.3 at 7.0 eV.", "Spin–orbit coupling, which is left out, narrows the least direct gap by 0.32 eV, and may move the onsets by as much.", "The remaining notes are on the crystal's structure and ground state.", "The ground state's band edges weren't searched for again with spin–orbit coupling, so its gap with that may be too wide."]}, "run_times": {"this_property": ["HSE06 single point with band energies (48 atoms, 8 k-points, bands at 7 k-points): 48 s on 32 vCPUs (AMD EPYC).", "r²SCAN+rVV10 single point with independent-particle optics (48 atoms, 24 k-points, 12-point k-mesh for the optics, 399 bands, k·p interpolation between the k-points): 78 s on 16 vCPUs (AMD EPYC).", "r²SCAN+rVV10 single point with independent-particle optics (48 atoms, 24 k-points, 1 k-point for the optics, 91 empty bands): 62 s on 16 vCPUs (AMD EPYC).", "Together these used 63 vCPU-minutes."]}}